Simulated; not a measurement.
{"material": "amorphous SiO₂/largely crystalline HfO₂ with an oxide layer of 75% Rb and 25% U", "family": "dipole layers between amorphous silica and largely crystalline hafnia", "design": {"dopant": "Rb", "codopant": "U", "share": 25}, "added_cations_1e14_per_cm2": {"Rb": 5.44, "U": 1.81}, "method": "Learned potentials made this structure. NEP89 quenched the two films, and PET-MAD relaxed them, and then, with every mass set to 25 u, melted the middle of the stack at 5000 K, held it at 3200 K for 4.5 ps, cooled it to 1400 K in 9 ps and then to 100 K, and relaxed it. r²SCAN at 500 eV (PAW, Γ point, dipole correction) then relaxed it for up to 12 steps, towards 0.12 eV/Å. Atoms tagged 0 stayed where the potentials put them, and those tagged 2 moved as one body. The undoped stacks' and crystalline oxides' values were calculated beforehand in the DFT code, with the same PAW files. A threshold shift is the vacuum step of a blank, which is the same stack with a layer of HfO₂, less this stack's.", "check_against_measurements": "This method missed its check: for six elements, differences between mean shifts were 0.32 V off, where 0.25 was allowed and predicting no change gives 0.44. That supports a large change's direction, and not its size. The other quantities are unchecked. No measured shift was compared for Rb. No measured shift was compared for U.", "limits": "There is no silicon channel, gate metal or fixed charge, and the layer was put at the interface by hand. The potentials have no explicit long-range electrostatics. PET-MAD's energies favour large dipoles more than r²SCAN's do, so it probably exaggerates differences between layers. The slab's free faces can set its gap. The melt's height is fixed by an assumed volume for each oxide, which the added thickness mostly repeats.", "note": "This is one small glass. Its step scatters from glass to glass by 0.6 to 1.2 V, depending on the layer, so only the mean of many is a prediction. A state's shares are as the DFT code divides it among the atoms, and another division would give other shares.", "zero_of_the_shifts": "The blank only adds HfO₂ to HfO₂, which should shift nothing, yet its vacuum step lies 0.26 ± 0.05 V from that of the stack with no layer, for an unknown cause. So the zero of these shifts is unsure by about that much, and those from the blank were mostly more negative than the measured ones.", "threshold_shift_of_all_cells_V": {"mean": -1.321, "standard_error": 0.109, "cells": 113, "mean_from_the_stack_with_no_layer": -1.048}, "r2SCAN": {"vacuum_step_hafnia_less_silica_eV": 1.697, "slab_gap_eV": 1.753, "highest_filled_state_shares": {"Si": 0.0, "O": 0.94, "Hf": 0.03, "Rb": 0.02, "U": 0.01}, "lowest_empty_state_shares": {"Si": 0.0, "O": 0.12, "Hf": 0.01, "Rb": 0.0, "U": 0.87}, "threshold_shift_V": -3.24, "largest_force_left_eV_per_angstrom": 0.7, "dopants": {"Rb": {"effective_coordination_number": 4.34, "oxygen_bond_angstrom": 2.789, "share_of_its_oxygens_on_Si": 0.16, "share_of_its_oxygens_on_Hf": 0.79}, "U": {"effective_coordination_number": 5.04, "oxygen_bond_angstrom": 2.042, "share_of_its_oxygens_on_Si": 0.0, "share_of_its_oxygens_on_Hf": 0.91}}, "Si_O_Si_bridges": 47, "oxygens_on_one_Si": 2, "O_O_bonds": 0}, "structure_from_the_learned_potentials": {"cell_angstrom": [10.5, 10.5, 30.0], "elements": "Si O Si Si Si O O O O Si O O Si O O O O O Si O O Si O O Si Si O Si O Si O O O O Si O O Si O Si O O O Si Si O Si Si Si O Si O O O Si O O O O O O O O Si O O O O O Si O O Hf O Hf O O O O O O Hf O O O Hf Hf O Hf O O Hf Hf Hf O O Hf O Hf O O Hf Hf Hf O Hf O O O Hf O O Hf Hf Hf O O O O O O Hf O O Hf O O O O O O O O O O Hf O O Hf Hf O O O O Rb Rb Rb O O U O Rb U Rb O O O O Rb O O", "tags": "00001001110001000001110011011001110110111000011011000011100110111100100022121212221221212222211121112112212222112212212112211122222111111211111111111111111111111", "positions_angstrom": [[8.664, 9.329, 6.421], [10.185, 8.838, 6.36], [7.684, 6.596, 6.274], [7.259, 2.282, 8.7], [8.005, 9.006, 11.764], [2.057, 10.131, 6.342], [5.978, 1.662, 7.906], [2.791, 5.733, 11.879], [4.856, 7.406, 12.074], [2.782, 2.379, 9.246], [9.453, 3.037, 5.427], [3.985, 9.291, 7.817], [4.941, 5.082, 6.447], [10.27, 0.09, 9.577], [10.035, 4.465, 7.676], [1.264, 8.725, 8.405], [8.048, 9.364, 7.941], [1.68, 3.224, 8.473], [7.469, 8.053, 8.74], [3.789, 9.717, 12.708], [3.601, 7.318, 9.786], [2.165, 9.956, 12.496], [6.226, 5.941, 5.931], [8.746, 0.332, 5.81], [5.228, 4.338, 9.345], [4.012, 6.424, 11.102], [8.416, 2.32, 7.584], [9.266, 0.933, 10.537], [4.188, 3.124, 9.531], [5.539, 1.998, 6.36], [4.389, 0.881, 6.09], [0.338, 6.274, 12.674], [0.138, 8.105, 10.663], [7.848, 1.405, 9.907], [3.386, 0.126, 7.131], [2.094, 2.3, 10.727], [0.498, 4.553, 10.184], [2.026, 5.938, 6.294], [8.808, 10.408, 11.699], [5.006, 9.022, 11.922], [6.749, 3.716, 9.326], [6.88, 1.986, 5.437], [7.811, 8.13, 5.672], [4.512, 8.522, 9.118], [0.859, 4.606, 8.59], [9.973, 2.288, 11.102], [0.808, 3.217, 11.16], [1.22, 8.806, 6.784], [1.654, 5.343, 13.063], [5.105, 5.272, 10.666], [9.922, 4.499, 6.047], [8.8, 5.603, 5.652], [1.813, 5.718, 7.895], [5.887, 7.891, 8.599], [0.088, 7.807, 12.272], [1.117, 3.842, 12.594], [6.542, 9.31, 12.406], [4.932, 5.23, 8.05], [3.539, 5.602, 5.828], [1.959, 9.928, 10.84], [1.72, 0.716, 13.334], [0.9, 5.006, 5.531], [4.892, 9.5, 10.367], [0.818, 9.346, 9.832], [7.834, 8.192, 10.329], [8.994, 8.059, 12.667], [4.967, 3.49, 6.136], [1.839, 7.519, 6.041], [1.234, 8.68, 12.988], [8.409, 1.913, 6.013], [7.998, 6.759, 7.888], [3.024, 1.074, 8.375], [6.214, 5.317, 23.047], [7.326, 3.567, 22.757], [9.525, 7.229, 20.344], [10.047, 0.065, 22.559], [1.739, 7.146, 17.495], [7.656, 1.818, 24.571], [6.058, 6.662, 18.766], [4.848, 1.814, 24.523], [10.046, 3.56, 22.555], [3.55, 0.064, 24.146], [3.447, 7.667, 19.28], [2.078, 0.064, 22.754], [7.328, 0.069, 22.757], [1.939, 0.995, 15.466], [0.962, 1.814, 23.036], [5.989, 5.271, 21.03], [0.964, 8.814, 23.039], [2.406, 8.815, 24.569], [2.405, 1.817, 24.562], [8.802, 3.564, 24.144], [0.964, 5.313, 23.037], [1.88, 1.506, 19.288], [5.902, 3.55, 18.784], [0.956, 2.674, 15.61], [6.215, 8.818, 23.045], [8.501, 3.639, 18.227], [1.912, 6.249, 19.438], [0.855, 5.185, 20.953], [4.798, 0.067, 22.563], [4.717, 0.198, 20.483], [2.274, 9.02, 18.011], [8.801, 0.067, 24.146], [7.658, 5.315, 24.573], [4.628, 0.752, 16.897], [10.1, 1.815, 24.515], [4.848, 5.316, 24.522], [2.076, 7.064, 22.755], [6.212, 1.818, 23.046], [0.609, 10.395, 18.986], [3.558, 5.27, 20.21], [3.55, 7.063, 24.147], [3.548, 3.564, 24.146], [9.643, 0.299, 20.298], [10.045, 7.063, 22.555], [4.848, 8.814, 24.519], [3.497, 2.114, 20.334], [2.405, 5.314, 24.568], [2.835, 1.447, 17.408], [8.847, 9.041, 20.718], [8.804, 7.065, 24.147], [7.658, 8.821, 24.572], [0.676, 1.768, 20.929], [4.775, 3.692, 20.494], [0.915, 7.832, 20.168], [4.797, 7.065, 22.562], [10.1, 5.312, 24.512], [4.797, 3.565, 22.564], [2.077, 3.566, 22.75], [10.1, 8.81, 24.515], [5.621, 0.481, 18.745], [3.034, 10.209, 19.588], [5.66, 8.877, 20.88], [8.389, 0.451, 18.574], [7.688, 5.641, 18.252], [5.994, 1.85, 20.923], [7.326, 7.068, 22.762], [10.012, 3.839, 20.082], [4.977, 6.979, 20.343], [3.907, 1.126, 15.066], [8.681, 5.342, 20.318], [1.352, 9.841, 16.304], [0.685, 2.938, 18.558], [8.079, 3.444, 15.357], [9.914, 7.808, 15.997], [8.394, 5.315, 11.113], [8.678, 2.158, 20.374], [8.82, 7.275, 18.476], [1.12, 4.512, 16.741], [6.473, 1.676, 16.721], [4.509, 6.443, 16.393], [7.245, 2.031, 18.707], [6.958, 8.888, 17.502], [4.044, 9.373, 17.01], [7.337, 5.817, 16.396], [2.199, 5.35, 14.523], [2.783, 4.462, 17.523], [3.929, 2.689, 12.96], [0.262, 5.339, 18.578], [10.108, 5.04, 15.867]]}, "structure_after_r2SCAN": {"cell_angstrom": [10.5, 10.5, 30.0], "elements": "Si O Si Si Si O O O O Si O O Si O O O O O Si O O Si O O Si Si O Si O Si O O O O Si O O Si O Si O O O Si Si O Si Si Si O Si O O O Si O O O O O O O O Si O O O O O Si O O Hf O Hf O O O O O O Hf O O O Hf Hf O Hf O O Hf Hf Hf O O Hf O Hf O O Hf Hf Hf O Hf O O O Hf O O Hf Hf Hf O O O O O O Hf O O Hf O O O O O O O O O O Hf O O Hf Hf O O O O Rb Rb Rb O O U O Rb U Rb O O O O Rb O O", "tags": "00001001110001000001110011011001110110111000011011000011100110111100100022121212221221212222211121112112212222112212212112211122222111111211111111111111111111111", "positions_angstrom": [[8.664, 9.329, 6.421], [10.185, 8.838, 6.36], [7.684, 6.596, 6.274], [7.259, 2.282, 8.7], [7.975, 8.993, 11.756], [2.057, 10.131, 6.342], [5.978, 1.662, 7.906], [2.71, 5.693, 11.691], [4.751, 7.382, 12.064], [2.784, 2.388, 9.259], [9.453, 3.037, 5.427], [3.985, 9.291, 7.817], [4.941, 5.082, 6.447], [10.241, 0.077, 9.591], [10.035, 4.465, 7.676], [1.264, 8.725, 8.405], [8.048, 9.364, 7.941], [1.68, 3.224, 8.473], [7.469, 8.053, 8.74], [3.736, 9.69, 12.706], [3.59, 7.315, 9.725], [2.139, 9.984, 12.423], [6.226, 5.941, 5.931], [8.746, 0.332, 5.81], [5.254, 4.332, 9.348], [3.971, 6.404, 11.03], [8.416, 2.32, 7.584], [9.24, 0.924, 10.554], [4.195, 3.131, 9.482], [5.539, 1.998, 6.36], [4.389, 0.881, 6.09], [0.362, 6.302, 12.655], [0.113, 8.104, 10.627], [7.834, 1.366, 9.882], [3.386, 0.126, 7.131], [2.073, 2.298, 10.714], [0.48, 4.526, 10.168], [2.026, 5.938, 6.294], [8.745, 10.416, 11.722], [4.958, 9.0, 11.935], [6.76, 3.707, 9.317], [6.88, 1.986, 5.437], [7.811, 8.13, 5.672], [4.512, 8.522, 9.118], [0.859, 4.606, 8.59], [9.946, 2.261, 11.13], [0.782, 3.201, 11.145], [1.22, 8.806, 6.784], [1.655, 5.328, 12.928], [5.096, 5.276, 10.654], [9.922, 4.499, 6.047], [8.8, 5.603, 5.652], [1.813, 5.718, 7.895], [5.887, 7.891, 8.599], [0.082, 7.812, 12.226], [1.041, 3.853, 12.578], [6.509, 9.219, 12.436], [4.932, 5.23, 8.05], [3.539, 5.602, 5.828], [1.994, 9.897, 10.764], [1.59, 0.77, 13.136], [0.9, 5.006, 5.531], [4.893, 9.481, 10.376], [0.8, 9.342, 9.822], [7.816, 8.234, 10.317], [8.987, 8.06, 12.659], [4.967, 3.49, 6.136], [1.839, 7.519, 6.041], [1.202, 8.717, 12.928], [8.409, 1.913, 6.013], [7.998, 6.759, 7.888], [3.024, 1.074, 8.375], [6.21, 5.65, 22.574], [7.322, 3.9, 22.283], [9.58, 7.313, 19.73], [10.043, 0.397, 22.086], [1.822, 7.319, 16.859], [7.652, 2.15, 24.097], [5.882, 6.854, 18.23], [4.844, 2.147, 24.049], [10.042, 3.892, 22.082], [3.546, 0.397, 23.672], [3.361, 7.911, 18.888], [2.074, 0.396, 22.28], [7.323, 0.402, 22.284], [1.944, 1.26, 15.159], [0.958, 2.147, 22.563], [6.005, 5.614, 20.548], [0.96, 9.147, 22.565], [2.402, 9.148, 24.095], [2.401, 2.15, 24.089], [8.798, 3.897, 23.67], [0.96, 5.646, 22.564], [1.895, 1.82, 18.855], [6.025, 3.979, 18.382], [0.897, 2.903, 15.36], [6.211, 9.151, 22.572], [8.554, 3.726, 17.856], [1.982, 6.388, 18.878], [0.745, 5.604, 20.404], [4.794, 0.4, 22.09], [4.678, 0.5, 20.045], [2.118, 9.205, 17.704], [8.797, 0.399, 23.672], [7.654, 5.648, 24.1], [4.624, 0.937, 16.506], [10.096, 2.148, 24.042], [4.844, 5.648, 24.048], [2.072, 7.397, 22.282], [6.208, 2.15, 22.573], [0.624, 10.711, 18.571], [3.546, 5.567, 19.884], [3.546, 7.396, 23.674], [3.544, 3.897, 23.673], [9.639, 0.48, 19.865], [10.041, 7.396, 22.082], [4.844, 9.147, 24.045], [3.524, 2.431, 19.862], [2.401, 5.647, 24.094], [2.923, 1.814, 17.018], [8.993, 9.184, 20.198], [8.8, 7.397, 23.673], [7.654, 9.153, 24.099], [0.679, 2.109, 20.471], [4.796, 4.025, 20.048], [0.851, 8.1, 19.177], [4.793, 7.397, 22.089], [10.096, 5.645, 24.039], [4.793, 3.897, 22.09], [2.073, 3.899, 22.277], [10.096, 9.142, 24.041], [5.654, 0.719, 18.34], [3.017, 10.499, 19.159], [5.634, 9.184, 20.376], [8.404, 0.665, 18.148], [7.445, 5.657, 17.808], [6.002, 2.175, 20.427], [7.322, 7.401, 22.289], [9.957, 4.0, 19.707], [4.949, 7.28, 19.887], [3.909, 1.33, 14.684], [8.624, 5.467, 19.814], [1.299, 10.139, 15.998], [0.702, 3.277, 18.167], [8.884, 2.787, 15.233], [9.899, 8.085, 15.783], [8.16, 5.315, 13.388], [8.641, 2.331, 20.014], [8.573, 7.354, 18.028], [1.098, 4.845, 16.363], [6.451, 1.957, 16.328], [4.41, 6.901, 16.037], [7.226, 2.255, 18.357], [6.925, 9.125, 17.179], [3.993, 9.604, 16.662], [7.175, 5.54, 15.917], [2.407, 5.372, 14.294], [2.715, 4.866, 17.37], [4.766, 3.715, 13.97], [0.163, 5.691, 17.987], [10.186, 5.329, 15.253]]}, "run_times": ["melt and quench of 2 cells with the learned potential PET-MAD, 64 runs (161 atoms): 2,244 to 7,553 s each on 4 vCPUs (AMD EPYC, Intel Xeon).", "r²SCAN relaxation, 122 runs (161 atoms): 326 to 2,683 s each on 16 vCPUs (AMD EPYC, Intel Xeon).", "HSE06 single point, 2 runs (161 atoms): 611 to 837 s each on 16 vCPUs (AMD EPYC)."]}